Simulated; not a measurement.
{"formula": "MgHfIrPt", "space_group": "I-4m2", "property": "Mössbauer parameters", "of": {"nucleus": "193Ir"}, "method": {"name": "r²SCAN", "program": "dft", "known_error": "These runs use's own PAW data, which differ from the ground state's."}, "notes": ["Spin–orbit coupling is left out, which can move the gradients at and beside Hf, Ir and Pt. In our tests it moved some heavy elements' by next to nothing, and Bi's in Bi₂Se₃ by over half."], "values": {"sites": {"Ir": {"isomer_shift_mm_per_s": 0.7, "quadrupole_splitting_mm_per_s": 0.63, "Vzz_1e21_V_per_m2": 4.08, "asymmetry": 0, "Vzz_axis": "along c"}}}, "structure": {"cell": {"a": 4.293, "c": 7.105}, "sites": [["Mg", "2a", 0, 0, 0], ["Hf", "2b", 0, 0, 0.5], ["Ir", "2c", 0, 0.5, 0.25], ["Pt", "2d", 0, 0.5, 0.75]], "relaxed_in": "r²SCAN", "starting_structure": "a calculated one from the Alexandria database"}, "ground_state": {"method": "r²SCAN", "program": "dft", "energy_above_hull_meV_per_atom": 23, "magnetic_order": "none"}, "notes_on_the_results": {"notes": ["The parameters are for atoms at rest. Velocities are for the γ ray of 73 keV. The splitting has the sign of eQVzz, for the ground level's tabulated quadrupole moment Q of +751 mb (Stone, IAEA, INDC(NDS)-0833, 2021).", "By Löwdin's projections in the DFT code, Ir's d orbitals hold 8.24 electrons, and dxy + dx²−y² − (dxz + dyz)/2 − dz² is −0.09, with z along the axis of Vzz. These counts move charge from anions to cations, so they compare only between sites with like neighbours, and to about 0.03 electron. A positive imbalance makes Vzz more positive, but uneven p orbitals, which aren't counted, often outweigh it.", "The isomer shift is against Ir metal, from the density at the nucleus by a straight line that is fitted to the measured shifts of 7 sites. So few sites make the known error itself unsure, and five of them are complex ions, which we calculated in salts of our own choice."]}, "run_times": {"this_property": ["r²SCAN single point with electric field gradients (4 atoms, 16,000 k-points): 4.4 min on 4 vCPUs (Intel Xeon).", "r²SCAN single point with electric field gradients on a coarser k-mesh as a check (4 atoms, 19×19×19 k-mesh): 57 s on 4 vCPUs (Intel Xeon).", "r²SCAN single point (4 atoms, 3,456 k-points): 38 s on 4 vCPUs (AMD EPYC).", "Together these used 24 vCPU-minutes."]}}